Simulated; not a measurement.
{"formula": "Ba2TiOF6", "space_group": "Cc", "property": "Seebeck coefficient against doping and temperature", "of": {"carriers": "holes"}, "method": {"name": "Boltzmann equation at a constant relaxation time, on HSE06's bands with spin–orbit coupling, as our own script fitted them to its levels and r²SCAN's", "program": "The DFT code and BoltzTraP2 26.3.1"}, "notes": ["BoltzTraP2 interpolated the bands from 144 k-points that symmetry leaves distinct, and misses further points near the edges by about 1 meV.", "Each mass is that of one parabolic band with as many holes and the same conductivity or Seebeck coefficient.", "While one sign of carrier conducts, the coefficient depends on how the relaxation time changes with energy, and not on its length. The second set of values has scattering in proportion to the density of states, which in doped crystals missed measurements by more, nearly always falling short, and sometimes had the wrong sign.", "The highest power factor is sought among the dopings of 10¹⁷ to 10²¹ per cm³ that give the coefficient the carriers' own sign, and leave the Fermi level within 0.5 eV of the gap.", "Doping only moves the Fermi level in the static crystal's bands, which is crude at 10²¹ per cm³. Phonon drag and polarons are left out, and whether the crystal can be so doped or so heated isn't calculated.", "The remaining notes are on the crystal's structure and ground state.", "In a wide-gap oxide of Ti, V, Nb, Ta, Mo or W, the gap in r²SCAN is typically 0 to 15% below the measured edge of absorption, by our tests."], "caution": "Some of these results are doubtful; see the notes after them.", "structure": {"cell": {"a": 11.411, "b": 9.306, "c": 7.224, "beta": 126.73}, "sites": [["Ba", "4a", 0, 0.1203, 0], ["Ba", "4a", 0.2027, 0.3265, 0.655], ["Ti", "4a", 0.3767, 0.0063, 0.569], ["O", "4a", 0.3723, 0.0632, 0.7934], ["F", "4a", 0.0018, 0.1456, 0.3719], ["F", "4a", 0.0584, 0.4053, 0.1771], ["F", "4a", 0.1872, 0.0863, 0.8903], ["F", "4a", 0.2814, 0.1823, 0.3906], ["F", "4a", 0.3165, 0.4585, 0.0477], ["F", "4a", 0.4769, 0.1687, 0.209]], "relaxed_in": "r²SCAN", "starting_structure": "a measured one from the Crystallography Open Database"}, "values": {"net_doping_per_cm3": [1e+18, 1e+19, 1e+20, 1e+21], "seebeck_coefficient_microvolt_per_K": {"300 K": [696, 497, 298, 94], "600 K": [753, 555, 356, 158], "900 K": [792, 594, 395, 197]}, "seebeck_coefficient_with_scattering_by_density_of_states_microvolt_per_K": {"300 K": [692, 493, 293, 72], "600 K": [732, 534, 335, 130], "900 K": [769, 571, 372, 171]}, "seebeck_coefficient_by_axis_microvolt_per_K": {"best conducting": {"300 K": [694, 496, 296, 91], "600 K": [748, 550, 351, 151], "900 K": [783, 584, 386, 185]}, "second": {"300 K": [866, 668, 472, 274], "600 K": [915, 717, 518, 315], "900 K": [936, 737, 539, 338]}, "third": {"300 K": [872, 675, 479, 283], "600 K": [880, 682, 483, 278], "900 K": [918, 719, 521, 322]}}, "conductivity_over_relaxation_time_1e18_per_ohm_m_s": {"300 K": [0.012, 0.12, 1.2, 8.8], "600 K": [0.0057, 0.057, 0.56, 4.6], "900 K": [0.0033, 0.032, 0.32, 2.8]}, "conductivity_over_relaxation_time_by_axis_1e18_per_ohm_m_s": {"best conducting": {"300 K": [0.035, 0.35, 3.4, 26], "600 K": [0.016, 0.16, 1.6, 13], "900 K": [0.0091, 0.091, 0.9, 7.7]}, "second": {"300 K": [0.00017, 0.0017, 0.018, 0.25], "600 K": [0.0003, 0.003, 0.031, 0.33], "900 K": [0.00035, 0.0035, 0.036, 0.36]}, "third": {"300 K": [0.00015, 0.0015, 0.016, 0.22], "600 K": [0.00028, 0.0028, 0.028, 0.3], "900 K": [0.00029, 0.0029, 0.029, 0.29]}}, "fermi_level_below_the_valence_band_top_eV": {"300 K": [-0.17, -0.11, -0.05, 0.02], "600 K": [-0.39, -0.27, -0.15, -0.03], "900 K": [-0.64, -0.46, -0.28, -0.09]}, "conductivity_mass_in_electron_masses": {"300 K": [2.4, 2.4, 2.4, 3.2], "600 K": [5.0, 5.0, 5.1, 6.1], "900 K": [8.7, 8.7, 8.8, 10]}, "seebeck_mass_in_electron_masses": {"300 K": [4.8, 4.8, 4.6, 3.4], "600 K": [3.7, 3.7, 3.7, 3.3], "900 K": [3.4, 3.4, 3.3, 3.1]}, "highest_power_factor_over_relaxation_time_1e10_W_per_m_K2_s": {"300 K": 13, "600 K": 12, "900 K": 11}, "doping_at_that_power_factor_per_cm3": {"300 K": 3e+20, "600 K": 6e+20, "900 K": 1e+21}, "seebeck_coefficient_at_that_power_factor_microvolt_per_K": {"300 K": 196, "600 K": 201, "900 K": 200}, "gap_of_these_bands_eV": 5.86}, "ground_state": {"method": "r²SCAN", "program": "dft", "energy_above_hull_meV_per_atom": 7, "magnetic_order": "none"}, "notes_on_the_results": {"notes": ["The bands are r²SCAN's, corrected by a fit to HSE06's own levels at 49 k-points. Near the edges the fit misses a point that is left out of it by about 17 meV, on average.", "The bands have a gap of 5.86 eV, against a gap of 4.45 eV in r²SCAN with spin–orbit coupling.", "Within 0.3 eV of their top, the valence bands have maxima at the zone-boundary point k = (0, 1, 0) (one valley), at Γ (one valley, 0.07 eV lower), at the zone-boundary point k = (1, 0, −0.5) (one valley, with one spin, 0.16 eV lower), at Γ (one valley, 0.17 eV lower) and further off at other points. Here k is in the reciprocal axes of the conventional cell. Valleys with a barrier of under 15 meV between them count as one. Where the coupling parts the spins, a valley that is named for a point may lie beside it.", "The values without an axis are for grains of all orientations side by side. In so low a symmetry the axes are the conductivity's principal ones, which are found anew at each doping and temperature. It can conduct under 5% as well along the second and along the third as it does at best, so the coefficient there is of little use."], "on_the_method": {"known_error": "In our only tests with gaps over 1 eV in r²SCAN, on three oxides and TiCoSb, whose gaps reach 2.2 eV, it fell short of all 14 measured coefficients, typically by a third."}}, "run_times": {"this_property": ["r²SCAN+SOC single point with band energies, 5 runs (20 atoms, 32 k-points): from 19 s (bands at 7 k-points) to 68 s (bands at 52 k-points) on 16 vCPUs (AMD EPYC), summing to 4.1 min.", "Gaussian-process model of a hybrid's correction to the bands, 4 runs: 1 to 2 s each on 4 vCPUs (AMD EPYC), summing to 7 s.", "HSE06+SOC single point with band energies, 4 runs (20 atoms, 16 k-points, light settings): from 3.0 min (bands at 9 k-points) to 4.0 min (bands at 12 k-points) on 32 vCPUs (AMD EPYC), summing to 15 min.", "BoltzTraP2, band interpolation and Boltzmann transport (20 atoms, 40 bands, 144 irreducible k-points): 7 s on 4 vCPUs (AMD EPYC).", "BoltzTraP2, band interpolation and search for valleys (20 atoms, 40 bands, 144 irreducible k-points): 3 s on 4 vCPUs (AMD EPYC).", "Together these used 8.9 vCPU-hours."]}}